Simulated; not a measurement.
{"material": "amorphous Ge₅₀Te₃₉Se₁₁", "family": "selector and phase-change alloys", "design": {"base": "Ge", "second": "Se", "second_percent": 11, "third": "Te", "third_percent": 39, "fourth": null, "fourth_percent": 0}, "nominal_atomic_percent": {"Ge": 50.0, "Se": 11.0, "Te": 39.0}, "method": "One cell of this glass, which learned potentials quenched from the melt and DFT then relaxed. One cell's values scatter about the glass's. The melts were cooled under a load, which was chosen to bring six trial glasses near their measured densities. So fast a quench leaves more disorder than a real glass has, and the composition may really crystallise or unmix. VASP then calculated the cells in r²SCAN+rVV10 at one k-point, without spin. A cell counts as relaxed if no force is over 0.15 eV/Å. A learned potential proposes how the ions follow a strain or a field, and directions in which it slides are pinned. That can leave one cell's modulus a fifth too high. The moduli are Voigt's averages, an upper bound. Neighbours are counted within 0.4 Å of the sum of their covalent radii but not across four-membered rings, and their means are over the atoms. The mean bond length averages each kind of bond's median. The formation energy is from the elements' crystals and molecules, whose runs had their own cutoff and k-meshes, with no correction. The electrons' responses are plain r²SCAN's. The spectrum is of independent electrons on a finer mesh, with the empty bands raised by HSE06's shift. Tauc's line is fitted where α is 100,000 to 400,000 per cm. The index is at 1550 nm, from that spectrum alone. The index leaves out the defects' absorption, below the Tauc gap or under 0.25 eV in r²SCAN. A nearly gapless cell's index can be a fifth from the others'.", "check_against_measurements": {"summary": "Against measurements on chalcogenide films and glasses, this method's mean error, and its root-mean-square error in a change, were: density 3% low and 4% (32 cases, and 1 with no value); Young's modulus 14% low and 20% (32 cases); index 7% high and 11% (18 cases); dielectric constant κ 4% high and 24% (8 cases, and 2 with no value); Tauc gap 22% low and 29% (27 cases). Over amorphous materials of all sorts, they were 1% high and 2% for 50 bond lengths, and 1% high and 13% for 53 coordination numbers. Between like materials the Tauc gap did no better than predicting no change. There were too few cases to judge dielectric constant κ. No formation energy or thermal conductivity was compared.", "properties": {"density": {"bar": "met", "least_change_taken_as_resolved": "10%"}, "Young's modulus": {"bar": "missed, with an error in a change of 20%, against a bar of 13% and 44% for predicting no change", "least_change_taken_as_resolved": "22%"}, "refractive index": {"bar": "missed, with an error in a change of 11%, against a bar of 3.5% and 22% for predicting no change", "least_change_taken_as_resolved": "13%"}, "mean bond length": {"bar": "missed, with an error in a change of 2.7% among films, against a bar of 2% and 22% for predicting no change", "least_change_taken_as_resolved": "4%"}, "mean coordination number": {"bar": "missed, with an error in a change of 13% (15% among films), against a bar of 10% and 69% for predicting no change", "least_change_taken_as_resolved": "17%"}}, "failed": {"Tauc gap, between like materials": "an error in a change of 29%, against a bar of 9% and 24% for predicting no change"}}, "atoms_in_the_cell": {"Ge": 50, "Se": 11, "Te": 39}, "density_g_per_cm3": 5.486, "youngs_modulus_gpa": 34.686, "mean_coordination": 3.0, "mean_bond_length_angstrom": 2.679, "formation_energy_ev_per_atom": 0.024, "refractive_index": 4.647, "tauc_gap_ev": 0.473, "bulk_modulus_gpa": 24.547, "shear_modulus_gpa": 13.715, "hse06_gap_between_levels_at_gamma_ev": 0.33, "failures": ["It gave no response to a field. Its gap in r²SCAN is under 0.25 eV, which is too narrow for a finite field."], "structure_from_the_learned_potential": {"cubic_cell_side_angstrom": 14.205, "positions_angstrom": {"Ge": [[9.906, 3.93, 4.631], [4.98, 7.249, 10.412], [12.883, 13.687, 2.888], [12.924, 5.619, 0.035], [12.487, 5.064, 7.663], [7.963, 14.073, 1.497], [1.813, 6.521, 7.437], [9.127, 6.398, 1.45], [4.976, 6.971, 4.855], [12.376, 13.311, 6.812], [11.602, 11.92, 0.076], [3.405, 8.343, 1.012], [5.094, 2.566, 0.061], [8.153, 5.803, 7.763], [5.782, 13.861, 5.792], [10.856, 3.894, 9.196], [0.473, 9.279, 4.242], [13.955, 1.834, 13.92], [6.64, 11.801, 8.793], [1.273, 11.054, 0.391], [5.635, 2.236, 3.276], [8.731, 11.889, 5.048], [9.2, 4.697, 12.167], [6.746, 8.285, 13.375], [8.788, 11.712, 7.538], [1.548, 12.157, 7.937], [1.395, 14.075, 10.212], [2.167, 3.371, 8.687], [13.546, 4.836, 3.598], [8.315, 13.948, 13.099], [8.531, 7.727, 6.05], [4.098, 2.416, 11.856], [12.405, 9.305, 6.735], [5.222, 10.386, 7.332], [0.213, 3.532, 7.076], [6.729, 5.506, 1.778], [1.5, 0.252, 4.739], [2.838, 9.892, 7.824], [13.115, 8.108, 0.503], [13.902, 10.165, 11.284], [9.906, 10.158, 13.65], [6.008, 5.448, 9.018], [3.211, 12.425, 13.499], [6.007, 11.561, 11.244], [7.868, 1.572, 10.007], [11.344, 13.67, 10.648], [13.814, 1.256, 6.123], [8.3, 9.829, 3.452], [5.455, 11.13, 1.843], [13.921, 3.062, 11.713]], "Se": [[5.907, 13.983, 8.135], [3.058, 1.197, 8.957], [11.179, 14.051, 1.09], [7.947, 11.445, 1.476], [2.435, 8.415, 5.866], [1.323, 4.654, 5.266], [1.254, 12.192, 5.46], [2.849, 8.101, 9.542], [4.662, 10.171, 13.889], [9.004, 6.92, 13.276], [6.088, 8.147, 6.883]], "Te": [[6.964, 8.896, 10.666], [13.476, 7.363, 8.53], [8.053, 0.243, 4.609], [11.499, 6.017, 5.394], [3.934, 3.887, 2.043], [13.215, 11.316, 8.511], [13.289, 1.566, 9.648], [9.964, 1.493, 11.951], [13.292, 10.966, 1.886], [8.976, 3.34, 7.198], [3.912, 1.428, 5.278], [13.466, 12.542, 12.516], [7.659, 3.13, 0.551], [12.352, 5.149, 11.713], [3.208, 11.695, 10.906], [12.131, 1.963, 4.278], [10.448, 8.519, 2.392], [4.738, 6.447, 12.906], [11.366, 11.859, 4.801], [1.947, 4.477, 11.048], [1.303, 0.263, 2.163], [11.001, 4.506, 1.472], [6.089, 0.248, 11.691], [5.183, 0.142, 1.421], [5.957, 8.432, 2.684], [5.221, 11.48, 4.986], [9.706, 6.294, 9.808], [10.078, 13.978, 8.064], [4.25, 4.501, 7.377], [6.678, 3.879, 11.004], [7.087, 5.104, 4.447], [2.536, 10.405, 2.687], [11.715, 8.863, 12.087], [1.199, 8.667, 13.286], [0.751, 4.118, 0.724], [2.042, 0.832, 12.808], [0.62, 7.132, 2.659], [9.177, 11.876, 11.624], [9.906, 9.373, 8.045]]}}, "structure_relaxed_by_dft": {"cubic_cell_side_angstrom": 14.208, "positions_angstrom": {"Ge": [[9.8, 3.926, 4.676], [4.919, 7.175, 10.391], [12.859, 13.69, 2.801], [12.924, 5.754, 14.168], [12.591, 5.081, 7.58], [7.99, 13.925, 1.694], [1.85, 6.58, 7.865], [9.173, 6.122, 1.411], [4.904, 6.951, 4.977], [12.369, 13.433, 6.852], [11.514, 11.945, 0.089], [3.23, 8.228, 0.948], [5.035, 2.436, 0.234], [8.251, 5.867, 7.823], [5.734, 13.977, 5.912], [11.022, 3.957, 9.261], [0.582, 9.21, 4.363], [14.034, 2.083, 13.837], [6.756, 11.707, 8.756], [1.23, 11.204, 0.421], [5.75, 2.25, 3.292], [8.578, 12.098, 4.849], [9.72, 4.771, 11.773], [6.691, 8.069, 13.43], [8.786, 11.779, 7.333], [1.564, 12.207, 7.905], [1.351, 14.02, 10.439], [2.297, 3.217, 8.544], [13.54, 4.757, 3.523], [8.164, 13.936, 13.24], [8.493, 7.708, 5.942], [4.264, 2.49, 11.973], [12.43, 9.475, 6.508], [5.268, 10.401, 7.26], [0.347, 3.567, 6.965], [6.768, 5.354, 1.809], [1.543, 0.216, 4.715], [2.862, 9.95, 7.705], [12.932, 8.25, 0.501], [13.9, 10.233, 11.301], [9.803, 10.116, 13.802], [6.057, 5.384, 9.028], [3.356, 12.433, 13.518], [6.187, 11.355, 11.216], [7.843, 1.572, 10.161], [11.361, 13.822, 10.633], [13.863, 1.293, 6.054], [8.284, 9.703, 3.568], [5.347, 10.902, 1.836], [13.932, 3.199, 11.546]], "Se": [[5.792, 13.845, 8.268], [3.016, 1.034, 9.039], [11.125, 14.111, 1.114], [7.88, 11.309, 1.469], [2.499, 8.277, 5.911], [1.358, 4.464, 5.02], [1.34, 12.136, 5.43], [2.804, 8.294, 9.589], [4.541, 10.059, 13.821], [8.949, 6.743, 13.293], [6.109, 8.142, 6.921]], "Te": [[7.007, 8.723, 10.727], [13.51, 7.467, 8.394], [7.947, 0.639, 4.807], [11.516, 6.007, 5.297], [3.847, 3.864, 2.121], [13.227, 11.346, 8.452], [12.988, 1.712, 9.538], [9.89, 1.464, 12.108], [13.193, 10.96, 1.923], [9.1, 3.384, 7.319], [3.83, 1.484, 5.295], [13.423, 12.584, 12.568], [7.612, 2.941, 0.782], [12.569, 5.49, 11.554], [2.949, 11.788, 10.971], [12.133, 1.867, 4.22], [10.358, 8.251, 2.465], [4.544, 6.384, 12.861], [11.374, 12.071, 4.804], [1.892, 4.594, 10.704], [1.313, 0.231, 2.13], [11.134, 4.322, 1.279], [5.939, 0.23, 11.769], [5.127, 0.061, 1.624], [5.954, 8.33, 2.759], [5.355, 11.599, 4.933], [9.847, 6.6, 9.748], [10.043, 14.038, 8.055], [4.487, 4.204, 7.323], [6.881, 3.971, 11.103], [7.122, 4.999, 4.529], [2.52, 10.328, 2.684], [11.652, 8.968, 12.088], [1.077, 8.701, 13.363], [0.936, 4.398, 0.462], [2.117, 0.912, 12.914], [0.525, 7.131, 2.676], [8.95, 11.821, 11.751], [9.936, 9.46, 7.829]]}}, "run_times": ["melt and quench on a learned NEP in LAMMPS, and an anneal on PET-MAD-S 1.6, 6 runs (100 atoms): 1,053 to 1,676 s each on 4 vCPUs (AMD EPYC).", "r²SCAN+rVV10 relaxation in VASP, 6 runs (100 atoms): 690 to 1,292 s each on 16 vCPUs (AMD EPYC, Intel Xeon).", "r²SCAN response to a field in VASP, 2 runs (100 atoms): 3,138 to 3,631 s each on 16 vCPUs (AMD EPYC).", "r²SCAN+rVV10 force constants in VASP, 2 runs (100 atoms): 710 to 939 s each on 16 vCPUs (AMD EPYC, Intel Xeon).", "r²SCAN+rVV10 elastic constants in VASP, 6 runs (100 atoms): 704 to 1,233 s each on 16 vCPUs (AMD EPYC).", "HSE06 levels in VASP, 4 runs (100 atoms): 142 to 387 s each on 16 vCPUs (AMD EPYC).", "r²SCAN optical spectrum in VASP, 4 runs (100 atoms): 293 to 821 s each on 16 vCPUs (AMD EPYC).", "r²SCAN response to a field in VASP, with no result, 2 runs: 50 to 97 s each on 16 vCPUs (AMD EPYC, Intel Xeon)."]}